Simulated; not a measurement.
{"formula": "BaSr2Eu2Cl10", "space_group": "I4/mmm", "property": "band gap", "method": {"name": "HSE06, without phonons or spin–orbit coupling", "program": "our DFT code", "known_error": "In our tests on three rock-salt chalcogenides of divalent europium, HSE06's gap was 1 to 1.5 eV narrower than the measured one, and we have no test on its other compounds."}, "notes": ["The least direct gap is taken within one spin.", "With divalent europium this gap depends on the code: VASP's is usually about 0.3 eV narrower than our DFT code's.", "HSE06 with spin–orbit coupling isn't set up here for magnets.", "Coordinates of k are in the reciprocal axes of the conventional cell.", "The remaining notes are on the crystal's structure and ground state.", "r²SCAN can make the volume of a compound of divalent Eu 5% too small.", "r²SCAN puts europium's filled 4f states too high, so the real gap may be much wider than r²SCAN's.", "r²SCAN+rVV10 can choose the wrong magnetic order, or give one to a crystal that really has none."], "caution": "The crystal's structure or ground state is in some doubt; see the notes after the results.", "structure": {"cell": {"a": 4.941, "c": 35.106}, "sites": [["Ba", "2a", 0, 0, 0], ["Sr", "4e", 0, 0, 0.2006], ["Eu", "4e", 0, 0, 0.3975], ["Cl", "4d", 0, 0.5, 0.25], ["Cl", "8g", 0, 0.5, 0.0539], ["Cl", "8g", 0, 0.5, 0.1513]], "relaxed_in": "r²SCAN+rVV10", "starting_structure": "a calculated one, made by putting other elements into a structure from the Materials Project or the Crystallography Open Database and relaxing it with the learned potential PET-OMat"}, "values": {"band_gap_eV": 3.65, "gap_type": "indirect, but nearly direct", "valence_top_at": "zone-boundary point k = (0.5, 0.5, 0.5)", "conduction_bottom_at": "Γ", "least_direct_gap_eV": 3.67, "least_direct_gap_at": "zone-boundary point k = (0.5, 0.5, 0)", "band_gap_with_spin_orbit_eV": null}, "ground_state": {"method": "r²SCAN+rVV10", "program": "our DFT code", "energy_above_hull_meV_per_atom": 23, "band_gap_eV": 1.37, "magnetic_order": "ferromagnetic", "kind_of_order_is_decided_in_this_method": false}, "notes_on_the_results": {"notes": ["Both edges belong to the majority spin.", "The remaining notes are on the crystal's structure and ground state.", "The magnetic order is undecided, since the lowest states are too close to rank with confidence.", "The gap depends on the order: in r²SCAN+rVV10 and on the same k-points, another state, with opposed spins and no net moment, has a gap that is 0.07 eV wider."]}, "run_times": {"this_property": ["Our DFT code, HSE06 single point with band energies (15 atoms, 25 k-points, bands at 4 k-points, spin-polarised): 89 s on 16 vCPUs (Intel Xeon)."]}}